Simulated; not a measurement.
{"formula": "CsHgUBr6", "space_group": "P-31c", "property": "electric field gradients and quadrupole couplings", "method": {"name": "r²SCAN+U (U = 1 eV on uranium)", "program": "dft", "known_error": "These runs use the DFT code's usual PAW data, as the ground state did."}, "notes": ["The gradients are for atoms at rest. Vzz is the tensor's principal value of largest size. A coupling is the size of eQVzz/h, for the isotope's tabulated quadrupole moment Q (Stone, IAEA, INDC(NDS)-0833, 2021).", "Spin–orbit coupling is left out, which can move the gradients at and beside Hg and U. In our tests it moved some heavy elements' by next to nothing, and Bi's in Bi₂Se₃ by over half.", "We haven't compared a gradient at Hg with measurement, so the known error doesn't cover it.", "The gradients are those of the magnetic state, whose order, uneven filling of the orbitals or slight distortion can give a site a gradient or an asymmetry that the structure's symmetry forbids. Where it makes a site's atoms differ, the largest is given. An NQR line leaves out the hyperfine field of that order, which would split it.", "The remaining notes are on the crystal's structure and ground state.", "The ground state's moments on uranium are the spins alone, without the orbital moments that spin–orbit coupling brings. The real moments on uranium, and their order, may be quite different, or they may vanish.", "In our tests on UO₂, CeO₂ and CeF₃, the gap in r²SCAN+U was about 1 to 3 eV too narrow (against the measured gaps in Chen and Kaltsoyannis, J. Phys. Chem. C 126, 11426, 2022; Lukens et al., Chemical Science, 2023; and Itoh et al., Journal of Luminescence, 2009).", "With spin–orbit coupling a gap in r²SCAN+U is usually too narrow, so it needn't be nearer the real one than the gap without.", "r²SCAN+U can choose the wrong magnetic order, or give one to a crystal that really has none."], "caution": "The crystal's structure or ground state is in some doubt; see the notes after the results.", "values": {"sites": {"Cs": {"Vzz_1e21_V_per_m2": 2.37, "asymmetry": 0.0, "isotope": "133Cs", "quadrupole_coupling_size_MHz": 0.197, "highest_NQR_line_MHz": 0.042}, "Hg": {"Vzz_1e21_V_per_m2": 2.17, "asymmetry": 0.01, "Vzz_axis": "along c", "isotope": "201Hg", "quadrupole_coupling_size_MHz": 20.4, "highest_NQR_line_MHz": 10.2}, "U": {"Vzz_1e21_V_per_m2": null}, "Br": {"Vzz_1e21_V_per_m2": 12.0, "asymmetry": 0.33, "isotope": "79Br", "quadrupole_coupling_size_MHz": 89.3, "highest_NQR_line_MHz": 45.5}}}, "structure": {"cell": {"a": 8.98, "c": 11.307}, "sites": [["Cs", "2c", "1/3", "2/3", 0.25], ["Hg", "2b", 0, 0, 0], ["U", "2d", "2/3", "1/3", 0.25], ["Br", "12i", 0.0905, 0.4168, 0.6132]], "relaxed_in": "r²SCAN+U (U = 1 eV on uranium)", "starting_structure": "a calculated one from the Alexandria database"}, "ground_state": {"method": "r²SCAN+U", "program": "dft", "energy_above_hull_meV_per_atom": 132, "magnetic_order": "antiferromagnetic"}, "notes_on_the_results": {"notes": ["In 10²¹ V/m², Vzz comes out as +3.74 (asymmetry 0.00) at U. That isn't given as a value, since the f shell may be partly filled, and this calculation can't be relied on for which of its orbitals are filled.", "The remaining notes are on the crystal's structure and ground state.", "The spins lie 7.7 Å or more apart and hardly couple, so they would be paramagnetic at all but the lowest temperatures.", "The electrons with a U may settle in several states, and this is the lowest that a search found in this cell.", "The ground state's band edges weren't searched for again with spin–orbit coupling, so its gap with that may be too wide."]}, "run_times": {"this_property": ["r²SCAN+U single point with electric field gradients (36 atoms, 48 k-points, spin-polarised): 3.2 min on 16 vCPUs (Intel Xeon)."]}}